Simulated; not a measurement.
{"formula": "WO3", "space_group": "P2_1/c", "property": "point defect", "of": {"defect": "P on O's site", "site": ["O", "4e", 0.2482, 0.1849, 0.4941]}, "method": {"name": "DD-RSH-CAM supercell at one k-point, with the atoms relaxed from where r²SCAN left them after a search in PBEsol, and corrected for its size, with r²SCAN's changes of energy in a larger supercell of 160 atoms", "program": "VASP 6.6.1, with our DFT code for the band gap and the permittivities, and pydefect 0.10.1 for the correction", "known_error": "This sort of defect wasn't checked systematically, but donors' levels deeper than 0.1 eV were 0.4 eV from measured ones on average, and anion vacancies' 0.2 eV; those tests had no larger supercell and no relaxation in the hybrid. This method failed a later check on impurities of many sorts, though it would have passed without the cases in Ge. It missed 6 of 24 measured levels, and we allowed at most a fifth. With each missed one put at a band edge, it was off by 19% of the gap on average, and a guess of mid-gap by 28%. That leaves out 82 more, which it hadn't settled or hadn't been run for. Of the 17 in hosts other than Ge it missed 3, and was off by 14%, against that guess's 25%."}, "notes": ["VASP then relaxed the perfect cell and four of the defect's structures in DD-RSH-CAM, on the same lattice. The perfect cell's atoms moved by up to 0.13 Å, which gained 0.68 eV, and the defect's structures were given the same moves beforehand. The valence-band top is the perfect cell's highest level, moved by r²SCAN's step from its k-point to the true top. The gap of 3.98 eV is DD-RSH-CAM's by our DFT code on r²SCAN's structure, plus the 0.04 eV by which relaxing widened it at the cell's k-point. These values leave out spin–orbit coupling, which narrows the ground state's gap by 0.02 eV. DD-RSH-CAM's share of exact exchange falls from 100% at short range to 19% at long range, which is the inverse of the crystal's electronic permittivity, and is half way between at 0.4 Å. Where a band edge is made of d levels whose shell isn't full, DD-RSH-CAM's gap can be far too wide: by 1 to 3 eV in the monoxides from MnO to NiO (Liu et al., 2020, J. Phys.: Condens. Matter 32, 015502). In our tests it is 0.7 eV too wide in TiO₂, whose shell is empty, and in LiCoO₂, whose cobalt has no moment, it is 6.5 eV where HSE06 gives 4.2.", "The remaining notes are on the crystal's structure and ground state.", "The gap in r²SCAN is typically 20 to 30% too narrow, by our tests."], "caution": "Some of these results are doubtful; see the notes after them.", "values": {"host_band_gap_eV": 3.98, "stable_charges": null, "transition_levels": [{"charges": "+3/+2", "above_valence_band_eV": null, "below_conduction_band_eV": null}, {"charges": "+2/+1", "above_valence_band_eV": null, "below_conduction_band_eV": null}, {"charges": "+1/0", "above_valence_band_eV": null, "below_conduction_band_eV": null}]}, "structure": {"cell": {"a": 5.285, "b": 5.193, "c": 7.742, "beta": 91.37}, "sites": [["W", "4e", 0.2458, 0.2351, 0.2139], ["O", "4e", 0.0395, 0.5372, 0.2827], ["O", "4e", 0.2482, 0.1849, 0.4941], ["O", "4e", 0.4687, 0.5315, 0.7173]], "relaxed_in": "r²SCAN", "starting_structure": "a calculated one from the Materials Project"}, "ground_state": {"method": "r²SCAN", "program": "our DFT code", "energy_above_hull_meV_per_atom": 0, "magnetic_order": "none"}, "notes_on_the_results": {"notes": ["Charges from +3 to −1 were calculated, in a supercell of 64 atoms whose images lie 10.4 Å apart. There, at one mean-value k-point, away from Γ, VASP relaxed 102 defect structures with PBEsol, and then, with r²SCAN, the best at each charge that the defect held. A relaxation stops, often at its first step in the second functional, once it is predicted to gain under 4 meV more in the first or 8 meV in the second, and that gain is counted. One that runs out of steps may have up to 50 meV left. The size correction (after Kumagai and Oba) uses a static permittivity of 10 to 60 by axis. Each of three sites of O had its own search through the charges. The numbers here are for the site O2, on which the defect costs least in PBEsol at a charge of −1.", "A carrier that is widely spread in r²SCAN isn't shown to be localised in the hybrid. In so small a cell its exchange with itself and the size correction then make its level too deep, so that isn't settled.", "With r²SCAN, VASP also relaxed the states that are stable or nearly so in a larger supercell, of 160 atoms whose images lie 13.9 Å apart, and corrected them likewise. That changed their energies by +0.32 eV at +3. DD-RSH-CAM wasn't run in that cell, and its energies at those charges are given the same changes.", "As the Fermi level rises through the gap, the defect's charge seems to go from +3 to +2, then +1, then 0. (+3/+2) isn't settled, and came out 2.72 eV above the valence-band top and 1.26 eV below the conduction-band bottom. (+2/+1) isn't settled: at a charge of +1, a further electron may well be held like the one before it, but this method can't show by how much. (+1/0) isn't settled: at a charge of +1, a further electron may well be held like the one before it, but this method can't show by how much. It isn't known whether the defect can turn negative.", "Counting from the valence-band top, the study from r²SCAN's energies, in HSE06's gap of 3.1 eV, has (+3/+2) not settled; (+2/+1) not settled; (+1/0) not settled. Not all of that study's levels are settled.", "At a charge of +2, with one unpaired electron and 39% of the atoms' spin on two W, it has 2 O at 1.62 Å, where O had 1 W at 1.73 Å (of which 1 W is now 2.35 Å away), and lies 1.7 Å off the site. At a charge of +3, it has 2 O at 1.62 Å, where O had 1 W at 1.73 Å (of which 1 W is now 2.57 Å away), and lies 1.8 Å off the site.", "The defect's own relaxation in DD-RSH-CAM gained 0.19 eV at +3, 0.32 eV at +2, 0.20 eV at +1 and 0.14 eV at −1.", "Not every starting structure settled in the search for a distortion that traps an electron at a charge of +3, so a lower state at a charge of +2 may have been missed.", "The levels on the other sites are only for information, and are from r²SCAN's energies in the first supercell, counted from HSE06's valence-band top. On O3 it costs 0.39 eV more in mid-gap, and has (+3/+2) shallow, about 0.14 eV from the conduction-band bottom by a hydrogen-like model; (+2/+1) shallow, about 0.064 eV from the conduction-band bottom by a hydrogen-like model; (+1/0) shallow, about 0.016 eV from the conduction-band bottom by a hydrogen-like model. On O1 it costs 0.26 eV more in mid-gap, and has (+3/+2) not settled; (+2/+1) not settled; (+1/0) not settled. So a lower state on another site may have been missed.", "These further numbers aren't settled. By DD-RSH-CAM's own states, at +3, +2, +1 and −1, (+2/+1) lies 1.22 eV inside the conduction band.", "No charge more positive than +3 was calculated, though it may reach one, so a level may be missing. Only the nearest neighbours are listed, so longer bonds may be left out. An element's sites are numbered in the order in which the structure lists them.", "This defect has settled charges or levels only in r²SCAN, so no other functional confirms them."]}, "run_times": {"this_property": ["Our DFT code, r²SCAN DFPT permittivity and Born charges with their ground state (16 atoms, 72 k-points, further k-points of its own for the field's response): 39 s on 16 vCPUs (Intel Xeon).", "Our DFT code, RPA@r²SCAN dielectric matrix at one q-point with its ground state (16 atoms, 4 k-points, 886 empty bands, 150 eV screening cutoff): 13 s on 16 vCPUs (AMD EPYC).", "Our DFT code, DD-RSH-CAM single point (16 atoms, 48 k-points): 74 s on 16 vCPUs (Intel Xeon).", "Our DFT code, DD-RSH-CAM's screened stand-in single point with band energies (16 atoms, 48 k-points, bands at 4 k-points): 93 s on 16 vCPUs (AMD EPYC).", "Our DFT code, r²SCAN single point (16 atoms, 48 k-points): 5 s on 4 vCPUs (AMD EPYC).", "Our DFT code, HSE06 single point with band energies (16 atoms, 48 k-points, bands at 4 k-points): 72 s on 16 vCPUs (Intel Xeon).", "Our DFT code, r²SCAN single point with band energies (16 atoms, 96 k-points, bands at 4 k-points): 7 s on 4 vCPUs (AMD EPYC).", "Our DFT code, r²SCAN DFPT Γ-point phonons, permittivity and Born charges with their ground state (16 atoms, 72 k-points, further k-points of its own for the field's response): 84 s on 16 vCPUs (Intel Xeon).", "pydefect, finite-size charge corrections, 117 runs: 1 to 4 s each on 4 vCPUs, summing to 4.2 min.", "Its runs, timed or not, include those on the perfect crystal, and the semilocal search for the defect's structures."]}}